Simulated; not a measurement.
{"formula": "LaMgAg4Al2", "space_group": "R-3m", "property": "relaxed structure and formation energy", "method": {"name": "r²SCAN", "program": "dft", "known_error": "On alloys and other crystals with few anions or none in our tests, it missed measured formation enthalpies by 0.05 eV per atom and volumes by 1.5% on average. Its competing phases and elements may have used any of our builds. Put on one zero, their energies agreed within 0.13 meV per atom in nine of ten, but about one magnetic run in fifty ended in another state."}, "notes": ["A learned potential took the relaxation's first steps, and DFT finished it. No distortion of lower symmetry was looked for, except any that an order of spins or orbitals brings, so the crystal may be unstable against one.", "The hull is built from a list of measured and predicted phases of these elements, in the same method. Most of those were relaxed by a learned potential and then loosely by DFT, which in a few left the potential's cell as it was.", "In our tests the cohesive energies of 22 transition metals missed by 0.4 eV per atom on average, and a compound carries its elements' errors in proportion.", "The states at the Fermi level are averaged over about 0.1 eV.", "A label such as Ag1 counts that element's sites, in the structure's order.", "The formation energy is relative to double hcp La, hcp Mg, fcc Ag and fcc Al.", "Our list of phases has no other structure of this formula, so none was compared."], "values": {"formation_energy_eV_per_atom": -0.224, "energy_above_hull_meV_per_atom": 98, "cohesive_energy_eV_per_atom": 3.26, "band_gap_eV": 0.0, "states_at_fermi_level_per_eV_per_atom": 0.49, "unenhanced_sommerfeld_coefficient_mJ_per_K2_per_mol_of_atoms": 1.15, "density_g_per_cm3": 6.72, "volume_Å3_per_atom": 20.02, "magnetic_order": "none", "dimensions_of_bonding": 3, "is_polar": false, "nearest_neighbours_Å": {"Mg–Ag": 2.65, "Ag–Al": 2.68, "La–Ag": 3.21}, "neighbours": {"La": "8 Ag (6 at 3.21 and 2 at 3.58 Å) and 6 Al at 3.60 Å", "Mg": "8 Ag (2 at 2.65 and 6 at 2.78 Å) [cube]", "Ag1": "3 Mg at 2.78 Å, 4 Al (3 at 2.83 and 1 at 2.99 Å), 6 Ag (3 at 3.12 and 3 at 3.22 Å) and 1 La at 3.58 Å", "Ag2": "1 Mg at 2.65 Å, 3 Al at 2.68 Å, 3 Ag at 3.12 Å and 3 La at 3.21 Å", "Al": "7 Ag (3 at 2.68, 3 at 2.83 and 1 at 2.99 Å), 3 Mg at 3.31 Å and 3 La at 3.60 Å"}, "lowest_mixture_of_other_formulas": [{"formula": "LaAg3Al2", "space_group": "Cmmm", "share_of_atoms": 0.75, "formation_energy_eV_per_atom": -0.359, "structure_is_from": "the Materials Project"}, {"formula": "MgAg", "space_group": "Pm-3m", "share_of_atoms": 0.25, "formation_energy_eV_per_atom": -0.211, "structure_is_from": "the Materials Project"}], "energy_above_that_mixture_meV_per_atom": 98}, "structure": {"cell": {"a": 4.519, "c": 27.17}, "sites": [["La", "3a", 0, 0, 0], ["Mg", "3b", 0, 0, 0.5], ["Ag", "6c", 0, 0, 0.1319], ["Ag", "6c", 0, 0, 0.4024], ["Al", "6c", 0, 0, 0.2419]], "relaxed_in": "r²SCAN", "before_relaxation": {"source": "a calculated one from the Alexandria database", "space_group": "R-3m", "cell": {"a": 4.559, "c": 27.172}, "sites": [["La", "3a", 0, 0, 0], ["Mg", "3b", 0, 0, 0.5], ["Ag", "6c", 0, 0, 0.1318], ["Ag", "6c", 0, 0, 0.4011], ["Al", "6c", 0, 0, 0.2437]]}}, "notes_on_the_results": {"notes": ["No lower state came from starting with parallel or opposed spins."]}, "run_times": {"relaxation_and_ground_state": ["The learned potential PET-MAD, first guess at the structure, which DFT may not use (8 atoms): 13 s on 4 vCPUs (Intel Xeon).", "r²SCAN single point, 6 runs (8 atoms): from 10 s (256 k-points, light settings) to 21 s (722 k-points) on 4 vCPUs (Intel Xeon), summing to 1.7 min.", "r²SCAN single point, 3 runs (16 atoms, 128 k-points, spin-polarised, light settings): 7 to 42 s each on 16 vCPUs, summing to 60 s.", "r²SCAN relaxation (8 atoms, 256 k-points, 5 steps): 29 s on 4 vCPUs (Intel Xeon).", "r²SCAN relaxation (8 atoms, 722 k-points, 5 steps): 8 s on 16 vCPUs (AMD EPYC).", "r²SCAN single point with band energies (8 atoms, 338 k-points, bands at 156 k-points): 11 s on 16 vCPUs (Intel Xeon).", "Together these used 31 vCPU-minutes."]}}